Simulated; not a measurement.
{"formula": "CaMn2O4", "space_group": "Pbcm", "property": "relaxed structure and ground state", "method": {"name": "B3LYP", "program": "dft", "in_general": "The crystal is relaxed with density functional theory in a plane-wave PAW code, using B3LYP, a hybrid functional that was fitted to molecules, with a fifth of exact exchange, with spin. DFT starts from a learned potential's guess (PET-MAD or PET-OMat) where that lies near the starting structure, and from the starting structure too where the guess goes far. A few collinear magnetic orders are tried wherever a moment survives, and the relaxation keeps the starting symmetry unless such an order lowers it. All this is at 0 K, for perfectly ordered crystals, without zero-point energy, spin–orbit coupling, a Hubbard U or long-range dispersion forces. Here r²SCAN relaxes each crystal first and searches its magnetic orders. B3LYP then relaxes it again on a coarser k-mesh, and its energy is corrected to the usual mesh by the change that r²SCAN shows between the two. In HSE06, where we tested it, that leaves an error of about 2 meV per atom in an insulator, and up to 20 in a metal. Where both functionals give a crystal no moments and a gap of over 0.15 eV, and r²SCAN shows that the coarser mesh displaces its structure, that is corrected in the same way."}, "structure": {"cell": {"a": 3.221, "b": 10.111, "c": 9.717}, "sites": [["Ca", "4d", 0.1632, 0.15, 0.25], ["Mn", "8e", 0.3092, 0.612, 0.5686], ["O", "4c", 0.0578, 0.25, 0], ["O", "4d", 0.3234, 0.8169, 0.25], ["O", "8e", 0.3133, 0.5292, 0.1072]], "relaxed_in": "B3LYP", "starting_structure": "a measured one from the Crystallography Open Database", "before_relaxation": {"space_group": "Pbcm", "cell": {"a": 3.149, "b": 9.98, "c": 9.66}, "sites": [["Ca", "4d", 0.185, 0.15, 0.25], ["Mn", "8e", 0.292, 0.613, 0.567], ["O", "4c", 0.099, 0.25, 0], ["O", "4d", 0.31, 0.814, 0.25], ["O", "8e", 0.295, 0.5263, 0.1085]]}}, "values": {"volume_Å3_per_atom": 11.3, "density_g_per_cm3": 4.49, "formation_energy_eV_per_atom": -2.486, "band_gap_eV": 4.18, "least_direct_gap_eV": 4.18, "magnetic_order": "antiferromagnetic", "net_spin_moment_μB_per_formula_unit": 0.0, "largest_atomic_spin_moment_μB": 3.24}, "measured": ["Measured at 280 K: a = 3.149 Å, b = 9.980 Å and c = 9.660 Å (Zouari et al., Journal of Alloys and Compounds, 2003; COD 9012372). The relaxed volume is 4.2% larger. In the measured cell, the relaxed fractional coordinates put every atom within 0.13 Å of its measured place."], "notes_on_the_results": {"notes": ["Relaxed CaMn₂O₄: space group Pbcm, 28 atoms in the primitive cell, 11.30 Å³ per atom, 4.49 g/cm³", "Neighbours: Ca has 8 O at 2.30 to 2.65 Å. Mn has 6 O (4 at 1.90 to 1.95 and 2 at 2.49 to 2.56 Å) [MnO₆ octahedron, uneven bonds, angles 81 to 96°]. O1 has 4 Mn (2 at 1.95 and 2 at 2.56 Å, the nearest two 105° apart) and 2 Ca at 2.65 Å. O2 has 2 Mn at 1.90 Å (136° apart) and 2 Ca at 2.30 and 2.36 Å. O3 has 3 Mn (1 at 1.90, 1 at 1.91 and 1 at 2.49 Å, the nearest two 99° apart) and 2 Ca at 2.40 and 2.50 Å. The shortest Mn–Mn distance is 2.90 Å, Ca–Mn 3.22 Å and Ca–Ca 3.22 Å.", "Formation energy: −2.486 eV per atom, from fcc Ca (space group Fm-3m), antiferromagnetic δ-Mn (space group Im-3m, not its usual form) and O₂ molecules.", "Magnetism: antiferromagnetic, with no net moment. Spins are opposed in all of the Mn–Mn pairs at 2.90 Å and in all at 3.09 Å. The moments within atomic spheres, whose radii are about 0.4 of each atom's shortest bond and so grow with it, are Mn ±3.24, O3 ±0.03 μB. r²SCAN searched the magnetic orders from 38 collinear starts, and its best with opposed spins was then relaxed in B3LYP, as were parallel spins. In B3LYP it lies 51 meV per Mn below them. In r²SCAN itself, the best order with opposed spins lies 61 meV per Mn below parallel spins.", "r²SCAN had relaxed the crystal to 10.85 Å³ per atom.", "Band gap (B3LYP): 4.18 eV, direct. That is in the zone of the magnetic cell, which is twice as large as the crystal's primitive cell and folds its bands. On this structure r²SCAN's gap is 2.25 eV, and direct."]}, "run_times": {"this_calculation": ["The learned potential PET-OMat, first guess at the structure, which DFT may not use (28 atoms): 10 s on 4 vCPUs (AMD EPYC).", "r²SCAN single point, 41 runs (spin-polarised): from 10 s (28 atoms, 24 k-points, light settings) to 2.4 min (28 atoms, 144 k-points) on 4 vCPUs, summing to 21 min.", "r²SCAN single point, 5 runs (spin-polarised): from 8 s (28 atoms, 24 k-points, light settings) to 35 s (56 atoms, 60 k-points) on 16 vCPUs, summing to 98 s.", "r²SCAN relaxation (28 atoms, 32 k-points, spin-polarised, 6 steps): 19 s on 16 vCPUs (AMD EPYC).", "r²SCAN relaxation, 3 runs (spin-polarised): from 31 s (28 atoms, 32 k-points, 6 steps) to 4.8 min (56 atoms, 16 k-points, 6 steps) on 4 vCPUs, summing to 6.9 min.", "B3LYP single point (56 atoms, 12 k-points, spin-polarised): 46 s on 32 vCPUs (AMD EPYC).", "B3LYP single point, 2 runs (spin-polarised): 81 s (28 atoms, 24 k-points) and 85 s (56 atoms, 12 k-points) on 16 vCPUs (Intel Xeon).", "PBEsol+U single point, 4 runs (spin-polarised): from 11 s (28 atoms, 12 k-points) to 24 s (56 atoms, 8 k-points) on 4 vCPUs (AMD EPYC), summing to 69 s.", "PBEsol+U search for the lowest filling of the orbitals, 2 runs (spin-polarised, light settings): 29 s (28 atoms, 12 k-points) and 31 s (56 atoms, 8 k-points) on 4 vCPUs (AMD EPYC).", "B3LYP single point (56 atoms, 12 k-points, spin-polarised): 7.9 min on 32 vCPUs (AMD EPYC).", "B3LYP single point (28 atoms, 24 k-points, spin-polarised): 5.7 min on 16 vCPUs (AMD EPYC).", "B3LYP relaxation (56 atoms, 12 k-points, spin-polarised, 6 steps): 3.0 min on 32 vCPUs (AMD EPYC).", "B3LYP relaxation (28 atoms, 24 k-points, spin-polarised, 6 steps): 3.8 min on 16 vCPUs (Intel Xeon).", "r²SCAN single point with band energies, 2 runs (56 atoms, 60 k-points, spin-polarised): 37 s (bands at 4 k-points) and 2.5 min (bands at 54 k-points) on 16 vCPUs.", "Together these used 13 vCPU-hours."]}}